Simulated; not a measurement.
{"step": "Mo(CO)3* → Mo(CO)2* + CO*", "face": "Mo₃Si(110)", "about": "Part of a network of reactions for the thermal atomic layer deposition of Mo3Si on itself. The slab was cut from the crystal at rev-vdW-DF2's lattice (a = 4.891 Å), and is 6.7 Å thick, with its lowest 44% of atoms held and Si outermost. In rev-vdW-DF2 it had the lowest surface energy of 15 endings of 5 low-index faces that aren't polar, each in its smallest cell, at chemical potentials midway between those of the film's equilibria with its two neighbouring solids. In rev-vdW-DF2's tests of this slab with Cl, CO and an adatom, a finer k-mesh than the energies' moved an energy of adsorption by up to 0.008 eV (0.5%), a wider cell (where the site was the same) by 0.005 eV (0.3%), and more held layers by 0.05 eV (3.1%), where the percentages are of those energies' mean size.", "method": "Plane-wave PAW DFT in our DFT code. rev-vdW-DF2 made the structures and vibrations, from starts that learned potentials proposed, and r²SCAN+rVV10, optB88-vdW and RPBE are single points on those structures. optB88-vdW is close kin to rev-vdW-DF2, so their agreement shows little, and RPBE has no dispersion, so it binds large fragments too weakly. A star marks what is adsorbed. Each fragment is alone in its cell on a clean face, where a film that grows is crowded and rough. Energies are electronic, with no zero-point energy unless they say so. The slab is Mo48Si24, with its lowest 32 atoms held, in a cell of 1.35 nm² by 22.5 Å, with a dipole correction. Its k-mesh is 2×2 shifted for structures and 3×3 shifted for energies, which are extrapolated from a Gaussian smearing of 0.2 eV. Each energy had a search for lower electronic states. rev-vdW-DF2's also tested for a magnet, and the other methods have spin only where it found one. Wavenumbers are with the slab held still, so by the reduced mass the stretch of a bond to one of its atoms is too low, by up to about half where that atom is much the lighter. Reactants and products are each at their lowest found, and apart, from runs that aren't among those timed here. Atoms count as bonded within 1.22 times the sum of their covalent radii plus 0.1 Å, and hollows of different stacking aren't told apart.", "search": "The learned potential PET-MAD began 18 scans and 40 guesses with the bonds half made, and refined the lowest, which it also tried at 24 other places. Another learned potential climbed from 32 copies of the lowest tops. DFT tried 4 of the lowest paths, and a lower one may exist. Moves between sites and conformers are taken to be faster than the step. One calculator jumped between all these structures, which is the likely cause of any warning on its trajectory's energy.", "known_errors": ["Against 15 barriers of small molecules on Ru, Rh, Ir and NiAl, derived from measurements (three are those of functionals that match molecular beams, one of them RPBE), the mean absolute error was 0.41 eV (46% of the mean size) in rev-vdW-DF2, 0.50 (55%) in r²SCAN+rVV10, 0.35 (39%) in optB88-vdW and 0.16 (18%) in RPBE. On average rev-vdW-DF2 put the 7 from the gas 0.56 eV (77%) too low, the 5 splittings on the surface 0.29 eV (31%) too low and the 3 recombinations 0.28 eV (22%) too high. In rev-vdW-DF2, 29 differences between them of over 0.2 eV (0.87 on average) were 58% off, and 86% had the right sign. So rev-vdW-DF2 missed our pass mark (0.2 eV and 25%, with differences under 50% off and 85% right in sign). RPBE met it. Trends between faces are barely tested. No measured case had a halogen, a precursor or a large ligand, or was on Mo or a silicide.", "In all 26 whole reactions that were checked against tabulated enthalpies (of metal halides, carbonyls and RuO₄), all four methods put the way from the gaseous precursor to the film too far uphill, by a mean 1.6 to 1.9 eV a molecule (47% to 57% of the mean size). Their spread doesn't show this error, and how it's shared among the steps is unknown.", "A random 162 steps were searched again on PET-MAD alone, about three times as hard and from another seed. In rev-vdW-DF2 its top was over 0.1 eV lower (about 14% of a typical barrier) in 24, and that much higher in 11. Only 10 of the lower ones were converged saddles that lead to the products, and those were at most 0.5 eV lower.", "As a test of the program alone, VASP made r²SCAN+rVV10 single points on the same structures for 1099 steps of smaller fragments without spin. Its barriers differed from our DFT code's by a mean 0.004 eV (0.6% of their mean size), and by at most 0.03."], "outcome": "The top is a saddle that was converged on DFT's forces, with a negative curvature along its mode. DFT relaxations from its two sides gave the structures before and after it. Those could stop at 0.05 eV/Å, so either may be a shelf and no true minimum.", "top_above_the_reactants_eV": {"rev-vdW-DF2": 0.51, "r²SCAN+rVV10": 0.54, "optB88-vdW": 0.53, "RPBE": 0.67, "range": "0.16 eV, 28% of their mean size (0.03 eV without RPBE)"}, "reaction_energy_eV": {"rev-vdW-DF2": 0.25, "r²SCAN+rVV10": 0.32, "optB88-vdW": 0.25, "RPBE": 0.24, "range": "0.08 eV, 30% of their mean size (0.07 eV without RPBE)", "signs": "agree"}, "rates": {"about": "By transition-state theory, at kT/h over the highest in free energy of the top and the two sides, with no tunnelling, diffusion or count of equivalent paths. Where two fragments meet, a constant is per site, and is to be multiplied by both coverages. The adsorbate's atoms vibrate harmonically on a rigid slab, with imaginary modes and those under 50 cm⁻¹ raised to that, which understates the entropy of what is loosely bound.", "°C": [200, 300, 400], "forward": {"rev-vdW-DF2_zero_point_change_to_the_top_eV": -0.03, "rev-vdW-DF2_prefactor_over_the_top_at_300_°C_per_s": "1.7e+12", "log10_rate_constant_per_s": {"rev-vdW-DF2": [7.1, 8.0, 8.7], "r²SCAN+rVV10": [6.8, 7.8, 8.5], "optB88-vdW": [6.9, 7.8, 8.5], "RPBE": [5.4, 6.6, 7.4], "range": [1.7, 1.4, 1.3], "range_without_RPBE": [0.3, 0.2, 0.2]}}, "backward": {"rev-vdW-DF2_zero_point_change_to_the_top_eV": -0.01, "rev-vdW-DF2_prefactor_over_the_top_at_300_°C_per_s": "1.1e+12", "log10_rate_constant_per_s": {"rev-vdW-DF2": [9.4, 9.8, 10.2], "r²SCAN+rVV10": [9.8, 10.2, 10.5], "optB88-vdW": [9.2, 9.7, 10.0], "RPBE": [7.5, 8.3, 8.9], "range": [2.3, 1.9, 1.6], "range_without_RPBE": [0.6, 0.5, 0.5]}}}, "in_rev-vdW-DF2": {"apart": {"Mo(CO)3*": "Mo to 3 Mo and 3 Si", "Mo(CO)2*": "Mo to 3 Mo and 3 Si", "CO*": "C to 1 Mo"}, "along_the_path": {"before": {"eV_against_the_top_on_the_structures_mesh": -0.01, "parting_Mo1–O5_Å": 2.51, "bonded": "Mo to 3 Mo and 3 Si; C to 1 Mo"}, "top": {"eV_against_the_top_on_the_structures_mesh": 0.0, "parting_Mo1–O5_Å": 2.77, "bonded": "Mo to 3 Mo and 3 Si; C to 1 Mo"}, "after": {"eV_against_the_top_on_the_structures_mesh": -0.24, "parting_Mo1–O5_Å": 4.47, "bonded": "Mo to 3 Mo and 3 Si; C to 1 Mo"}}, "at_the_top": {"bonds_to_the_slab_Å": {"Mo1–Mo(s)": [2.59, 2.96, 2.98], "Mo1–Si(s)": [2.64, 2.72, 2.9], "C4–Mo(s)": [2.01]}, "own_bonds_Å": {"Mo1–C2": 2.01, "C2–O3": 1.16, "C4–O5": 1.18, "Mo1–C6": 2.01, "C6–O7": 1.16}, "bader_charge_e": -0.37, "bader_charges_e": {"Mo1": 0.78, "C2": 0.77, "O3": -1.12, "C4": 0.67, "O5": -1.15, "C6": 0.78, "O7": -1.1}, "work_function_eV": {"clean": 4.7, "with_it": 5.14}, "d_band_centre_of_the_bonded_atoms_when_clean_eV": -0.34, "largest_move_of_a_slab_atom_Å": 0.17, "wavenumbers_cm-1": "64i 42 53 64 77 98 109 140 164 346 380 389 410 417 421 443 458 502 1765 1917 1953", "structure_Å": "Mo1 0.00 0.00 1.07; C2 -0.74 1.51 2.17; O3 -1.17 2.38 2.81; C4 3.07 0.54 1.36; O5 2.48 0.13 2.29; C6 -0.70 -1.28 2.45; O7 -1.13 -2.00 3.26; Mo(s) -0.60 1.19 -1.57; Mo(s) 1.41 -0.25 -1.55; Mo(s) -1.07 -1.64 -0.62; Si(s) 1.41 1.96 0.01; Si(s) -2.52 0.39 0.11; Si(s) 1.33 -2.37 0.07; Mo(s) 3.80 1.00 -0.46"}}, "run_times": ["a search for a fragment's poses with the learned potential PET-MAD (79 atoms): 946 s on 16 vCPUs (AMD EPYC).", "a search for a step's saddles with the learned potential PET-MAD (79 atoms): 1,323 s on 16 vCPUs (AMD EPYC).", "rev-vdW-DF2 search for a saddle and its ends in our DFT code, with the learned potential PET-MAD choosing the steps, 2 runs (79 atoms): 554 to 780 s each on 16 vCPUs (AMD EPYC).", "rev-vdW-DF2 relaxation of a slab in our DFT code (72 atoms): 31 s on 16 vCPUs (AMD EPYC).", "rev-vdW-DF2 single point on a slab in our DFT code, with a search for lower electronic states, 3 runs (72 to 79 atoms): 19 to 343 s each on 16 vCPUs (AMD EPYC).", "r²SCAN+rVV10 single point on a slab in our DFT code, with a search for lower electronic states, 2 runs (72 to 79 atoms): 95 to 210 s each on 16 vCPUs (AMD EPYC).", "optB88-vdW single point on a slab in our DFT code, with a search for lower electronic states, 2 runs (72 to 79 atoms): 30 to 76 s each on 16 vCPUs (AMD EPYC).", "RPBE single point on a slab in our DFT code, with a search for lower electronic states, 2 runs (72 to 79 atoms): 39 to 54 s each on 16 vCPUs (AMD EPYC).", "searches for saddles and their ends with a learned potential, and not DFT (79 atoms): 52 s on one shared H100.", "rev-vdW-DF2 force constants of an adsorbate by finite differences in our DFT code, 2 runs (79 atoms): 417 to 502 s each on 16 vCPUs (AMD EPYC)."]}